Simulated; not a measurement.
{"material": "amorphous SiO₂/largely crystalline HfO₂ with an oxide layer of 50% Be and 50% Ra", "family": "dipole layers between amorphous silica and largely crystalline hafnia", "design": {"dopant": "Ra", "codopant": "Be", "share": 50}, "added_cations_1e14_per_cm2": {"Be": 3.63, "Ra": 3.63}, "method": "Learned potentials made this structure. NEP89 quenched the two films, and PET-MAD relaxed them, and then, with every mass set to 25 u, melted the middle of the stack at 5000 K, held it at 3200 K for 4.5 ps, cooled it to 1400 K in 9 ps and then to 100 K, and relaxed it. r²SCAN at 500 eV (PAW, Γ point, dipole correction) then relaxed it for up to 12 steps, towards 0.12 eV/Å. Atoms tagged 0 stayed where the potentials put them, and those tagged 2 moved as one body. The undoped stacks' and crystalline oxides' values were calculated beforehand in the DFT code, with the same PAW files. A threshold shift is the vacuum step of a blank, which is the same stack with a layer of HfO₂, less this stack's.", "check_against_measurements": "This method missed its check: for six elements, differences between mean shifts were 0.32 V off, where 0.25 was allowed and predicting no change gives 0.44. That supports a large change's direction, and not its size. The other quantities are unchecked. No measured shift was compared for Be. No measured shift was compared for Ra.", "limits": "There is no silicon channel, gate metal or fixed charge, and the layer was put at the interface by hand. The potentials have no explicit long-range electrostatics. PET-MAD's energies favour large dipoles more than r²SCAN's do, so it probably exaggerates differences between layers. The slab's free faces can set its gap. The melt's height is fixed by an assumed volume for each oxide, which the added thickness mostly repeats.", "note": "This is one small glass. Its step scatters from glass to glass by 0.6 to 1.2 V, depending on the layer, so only the mean of many is a prediction. A state's shares are as the DFT code divides it among the atoms, and another division would give other shares.", "zero_of_the_shifts": "The blank only adds HfO₂ to HfO₂, which should shift nothing, yet its vacuum step lies 0.26 ± 0.05 V from that of the stack with no layer, for an unknown cause. So the zero of these shifts is unsure by about that much, and those from the blank were mostly more negative than the measured ones.", "threshold_shift_of_all_cells_V": {"mean": -0.628, "standard_error": 0.077, "cells": 128, "mean_from_the_stack_with_no_layer": -0.363}, "r2SCAN": {"vacuum_step_hafnia_less_silica_eV": 1.053, "slab_gap_eV": 3.213, "highest_filled_state_shares": {"O": 0.95, "Si": 0.0, "Hf": 0.05, "Ra": 0.0, "Be": 0.0}, "lowest_empty_state_shares": {"O": 0.69, "Si": 0.28, "Hf": 0.01, "Ra": 0.01, "Be": 0.0}, "threshold_shift_V": -2.637, "largest_force_left_eV_per_angstrom": 0.314, "dopants": {"Be": {"effective_coordination_number": 3.42, "oxygen_bond_angstrom": 1.604, "share_of_its_oxygens_on_Si": 0.17, "share_of_its_oxygens_on_Hf": 0.83}, "Ra": {"effective_coordination_number": 5.85, "oxygen_bond_angstrom": 2.759, "share_of_its_oxygens_on_Si": 0.32, "share_of_its_oxygens_on_Hf": 0.68}}, "Si_O_Si_bridges": 46, "oxygens_on_one_Si": 4, "O_O_bonds": 0}, "structure_from_the_learned_potentials": {"cell_angstrom": [10.5, 10.5, 29.0], "elements": "O O Si O O O O Si O O O Si O O O Si O Si Si O O O O O O O Si O Si Si O O O Si O O Si O Si O Si O O O O Si O O Si O Si O O O O Si O O Si O O Si Si O O Si Si O Si Si O O O Hf O Hf O Hf Hf Hf Hf Hf O O O O O Hf O O O O O O O Hf O Hf O Hf O Hf O O Hf O Hf O Hf O O O Hf O O O O Hf O O O O O Hf O Hf Hf O O O Hf O Hf O O O O Hf O Hf O O O O Ra Ra Be O O Be O O O Ra Be O Ra O Be O", "tags": "0111011001111001111101001101100101010000011001100000110001111011000011011112221212222212111212112221222111221211112221221212112112111111222221211111111111111111", "positions_angstrom": [[8.967, 6.445, 8.46], [10.246, 0.149, 13.494], [2.372, 5.478, 13.337], [4.957, 6.642, 10.159], [9.405, 0.626, 8.346], [7.307, 4.763, 12.037], [9.523, 5.058, 10.693], [9.169, 3.607, 6.591], [5.308, 5.463, 5.632], [9.639, 4.27, 13.17], [6.252, 1.647, 11.145], [7.536, 6.387, 11.815], [3.997, 8.228, 12.057], [7.286, 8.563, 8.223], [1.901, 3.538, 7.873], [0.729, 0.274, 12.297], [8.161, 0.058, 10.646], [2.036, 4.383, 9.221], [9.508, 10.385, 9.788], [2.815, 9.455, 9.948], [4.008, 9.13, 7.712], [3.618, 4.7, 9.389], [6.119, 5.39, 8.065], [0.86, 5.498, 9.133], [4.183, 0.179, 11.804], [7.189, 0.034, 13.161], [3.455, 10.267, 8.708], [8.432, 2.216, 12.191], [3.144, 9.47, 11.515], [6.698, 5.622, 6.513], [3.082, 10.198, 5.551], [0.224, 0.358, 10.736], [2.336, 0.606, 7.884], [7.509, 0.895, 11.873], [7.866, 4.524, 6.166], [5.272, 1.914, 14.289], [9.377, 0.523, 6.719], [7.292, 7.122, 6.157], [1.704, 3.716, 6.27], [3.676, 7.601, 5.417], [1.979, 0.696, 6.289], [1.805, 9.524, 12.372], [6.154, 6.948, 12.515], [3.804, 6.419, 7.597], [4.608, 0.813, 9.231], [2.388, 2.89, 11.762], [7.475, 3.439, 14.36], [8.884, 2.026, 6.267], [8.414, 7.812, 9.134], [9.402, 3.874, 8.176], [4.685, 5.792, 8.788], [0.396, 0.261, 6.142], [1.582, 3.595, 10.586], [2.502, 3.772, 13.215], [2.661, 4.949, 5.707], [9.754, 5.168, 9.081], [0.123, 4.007, 5.909], [1.091, 5.878, 12.382], [8.133, 3.614, 12.91], [3.745, 5.784, 12.503], [7.638, 7.211, 10.447], [7.172, 8.71, 6.59], [10.049, 5.489, 12.175], [3.874, 2.619, 11.217], [8.358, 9.813, 6.221], [4.127, 9.036, 6.096], [3.829, 6.07, 6.014], [2.122, 2.226, 5.713], [4.702, 6.828, 11.743], [4.754, 1.323, 10.79], [5.762, 9.239, 5.924], [9.641, 8.78, 9.497], [7.387, 4.422, 19.93], [3.466, 2.338, 14.637], [3.917, 6.95, 19.604], [3.84, 9.492, 22.048], [0.339, 5.611, 23.528], [2.087, 1.656, 23.152], [4.07, 8.41, 18.137], [7.336, 4.248, 22.058], [5.57, 5.709, 19.35], [2.089, 6.908, 23.156], [9.078, 5.658, 21.577], [7.34, 8.056, 23.583], [9.076, 0.408, 21.565], [0.338, 8.054, 23.579], [3.922, 9.846, 19.922], [0.338, 4.245, 22.054], [9.034, 7.152, 17.764], [5.818, 4.392, 17.819], [3.311, 10.349, 17.523], [5.591, 8.378, 21.768], [7.276, 1.718, 19.658], [2.087, 5.657, 21.573], [0.399, 4.674, 19.82], [0.053, 8.487, 18.106], [7.336, 2.803, 23.581], [7.338, 9.494, 22.049], [9.085, 3.132, 21.765], [9.068, 5.81, 19.436], [9.087, 8.378, 21.764], [0.337, 9.493, 22.05], [7.332, 0.361, 23.523], [8.873, 4.595, 17.743], [7.274, 8.341, 18.084], [0.236, 9.98, 19.879], [9.084, 1.657, 23.151], [5.586, 3.131, 21.767], [2.103, 0.154, 19.244], [5.589, 5.66, 21.575], [1.872, 5.96, 17.566], [2.298, 2.094, 19.166], [7.526, 3.191, 18.254], [2.046, 8.4, 18.713], [3.84, 0.358, 23.522], [2.09, 3.128, 21.762], [0.338, 2.801, 23.574], [8.94, 0.523, 19.451], [5.585, 0.408, 21.563], [3.838, 8.053, 23.579], [6.532, 2.364, 16.592], [2.088, 8.378, 21.764], [7.375, 8.482, 15.965], [5.59, 6.907, 23.161], [3.31, 8.05, 16.228], [2.078, 9.719, 16.127], [5.586, 1.654, 23.151], [5.613, 7.112, 17.721], [3.812, 4.342, 19.875], [0.33, 0.36, 23.521], [5.64, 0.52, 19.467], [5.735, 9.723, 17.915], [1.933, 6.301, 19.537], [8.88, 9.697, 17.93], [0.798, 10.5, 17.431], [9.226, 1.945, 18.069], [7.335, 5.611, 23.539], [9.087, 6.908, 23.16], [3.835, 2.8, 23.581], [3.838, 4.245, 22.055], [2.085, 0.406, 21.569], [3.737, 3.104, 16.346], [3.838, 5.61, 23.53], [7.286, 6.915, 19.594], [0.94, 3.455, 17.443], [8.774, 0.359, 15.471], [2.037, 6.84, 16.199], [0.768, 8.08, 16.201], [8.965, 6.678, 12.606], [6.397, 2.605, 15.085], [2.2, 5.929, 14.823], [1.699, 1.609, 12.387], [4.825, 2.158, 18.667], [8.192, 6.066, 15.567], [5.073, 3.033, 17.282], [2.649, 0.593, 14.826], [5.386, 9.322, 14.53], [7.334, 9.688, 19.904], [3.612, 2.912, 19.315], [0.105, 7.206, 19.727]]}, "structure_after_r2SCAN": {"cell_angstrom": [10.5, 10.5, 29.0], "elements": "O O Si O O O O Si O O O Si O O O Si O Si Si O O O O O O O Si O Si Si O O O Si O O Si O Si O Si O O O O Si O O Si O Si O O O O Si O O Si O O Si Si O O Si Si O Si Si O O O Hf O Hf O Hf Hf Hf Hf Hf O O O O O Hf O O O O O O O Hf O Hf O Hf O Hf O O Hf O Hf O Hf O O O Hf O O O O Hf O O O O O Hf O Hf Hf O O O Hf O Hf O O O O Hf O Hf O O O O Ra Ra Be O O Be O O O Ra Be O Ra O Be O", "tags": "0111011001111001111101001101100101010000011001100000110001111011000011011112221212222212111212112221222111221211112221221212112112111111222221211111111111111111", "positions_angstrom": [[8.967, 6.445, 8.46], [10.627, 0.096, 13.91], [2.281, 5.523, 13.225], [4.948, 6.639, 10.146], [9.405, 0.626, 8.346], [7.326, 4.78, 12.022], [9.48, 5.002, 10.649], [9.169, 3.607, 6.591], [5.308, 5.463, 5.632], [9.678, 4.317, 13.129], [6.19, 1.796, 11.122], [7.52, 6.396, 11.794], [4.01, 8.242, 12.003], [7.286, 8.563, 8.223], [1.901, 3.538, 7.873], [0.751, 0.224, 12.456], [8.007, 0.171, 10.52], [2.021, 4.378, 9.221], [9.427, 10.416, 9.834], [2.787, 9.466, 9.929], [4.008, 9.13, 7.712], [3.598, 4.71, 9.381], [6.119, 5.39, 8.065], [0.86, 5.498, 9.133], [4.155, 0.208, 11.772], [7.137, 0.079, 13.058], [3.455, 10.267, 8.708], [8.432, 2.256, 12.17], [3.145, 9.479, 11.496], [6.698, 5.622, 6.513], [3.082, 10.198, 5.551], [0.017, 0.303, 10.974], [2.336, 0.606, 7.884], [7.432, 0.99, 11.817], [7.866, 4.524, 6.166], [5.178, 2.333, 13.993], [9.377, 0.523, 6.719], [7.292, 7.122, 6.157], [1.704, 3.716, 6.27], [3.676, 7.601, 5.417], [1.979, 0.696, 6.289], [1.795, 9.468, 12.331], [6.149, 6.953, 12.494], [3.804, 6.419, 7.597], [4.608, 0.813, 9.231], [2.297, 2.886, 11.702], [7.551, 3.494, 14.387], [8.884, 2.026, 6.267], [8.414, 7.812, 9.134], [9.402, 3.874, 8.176], [4.685, 5.792, 8.788], [0.396, 0.261, 6.142], [1.48, 3.524, 10.498], [2.374, 3.824, 13.086], [2.661, 4.949, 5.707], [9.754, 5.168, 9.081], [0.123, 4.007, 5.909], [1.087, 5.916, 12.152], [8.157, 3.653, 12.923], [3.719, 5.804, 12.488], [7.601, 7.206, 10.41], [7.172, 8.71, 6.59], [10.041, 5.508, 12.09], [3.764, 2.63, 11.115], [8.358, 9.813, 6.221], [4.127, 9.036, 6.096], [3.829, 6.07, 6.014], [2.122, 2.226, 5.713], [4.702, 6.833, 11.741], [4.718, 1.368, 10.782], [5.762, 9.239, 5.924], [9.6, 8.812, 9.524], [7.063, 4.558, 19.722], [3.363, 2.361, 14.48], [3.556, 7.093, 19.388], [3.482, 9.642, 21.833], [-0.019, 5.761, 23.312], [1.729, 1.806, 22.936], [3.692, 8.551, 17.901], [6.978, 4.398, 21.843], [5.202, 5.85, 19.122], [1.731, 7.058, 22.941], [8.72, 5.808, 21.361], [6.982, 8.206, 23.367], [8.718, 0.558, 21.349], [-0.02, 8.204, 23.363], [3.564, 9.998, 19.682], [-0.02, 4.395, 21.838], [8.732, 7.319, 17.669], [5.438, 4.472, 17.657], [2.889, 10.43, 17.248], [5.233, 8.528, 21.552], [6.902, 1.862, 19.404], [1.729, 5.807, 21.357], [0.042, 4.813, 19.622], [-0.273, 8.658, 17.945], [6.978, 2.953, 23.365], [6.98, 9.644, 21.833], [8.727, 3.282, 21.549], [8.746, 5.946, 19.242], [8.729, 8.528, 21.549], [-0.021, 9.643, 21.834], [6.974, 0.511, 23.307], [8.56, 4.761, 17.523], [6.924, 8.431, 17.859], [-0.104, 10.159, 19.631], [8.726, 1.807, 22.935], [5.228, 3.281, 21.551], [1.762, 0.316, 18.971], [5.231, 5.81, 21.359], [1.505, 6.087, 17.357], [1.898, 2.247, 18.937], [7.215, 3.373, 18.042], [1.694, 8.529, 18.519], [3.482, 0.508, 23.306], [1.732, 3.278, 21.546], [-0.02, 2.951, 23.358], [8.567, 0.676, 19.254], [5.227, 0.558, 21.347], [3.48, 8.203, 23.363], [6.199, 2.46, 16.429], [1.73, 8.528, 21.549], [7.205, 8.512, 15.811], [5.232, 7.057, 22.945], [2.922, 8.169, 15.983], [1.679, 9.832, 15.758], [5.228, 1.804, 22.936], [5.231, 7.249, 17.51], [3.43, 4.48, 19.659], [-0.028, 0.51, 23.306], [5.291, 0.634, 19.246], [5.385, 9.849, 17.656], [1.586, 6.427, 19.334], [8.515, 9.844, 17.764], [0.436, 10.624, 17.104], [8.891, 2.087, 17.872], [6.977, 5.761, 23.323], [8.729, 7.058, 22.945], [3.477, 2.95, 23.365], [3.48, 4.395, 21.84], [1.727, 0.556, 21.353], [3.427, 3.141, 16.176], [3.48, 5.76, 23.315], [6.917, 7.029, 19.376], [0.554, 3.579, 17.204], [8.51, 0.554, 15.453], [1.739, 6.973, 16.038], [0.388, 8.135, 15.993], [8.989, 6.727, 12.486], [6.259, 2.835, 14.955], [1.927, 6.005, 14.66], [1.666, 1.598, 12.37], [4.409, 2.246, 18.489], [8.669, 6.422, 15.36], [4.742, 3.107, 17.13], [2.88, 0.491, 14.607], [5.211, 9.38, 14.54], [6.961, 9.828, 19.701], [3.215, 3.052, 19.096], [-0.215, 7.362, 19.571]]}, "run_times": ["melt and quench of 2 cells with the learned potential PET-MAD, 64 runs (160 atoms): 2,158 to 6,108 s each on 4 vCPUs (AMD EPYC, Intel Xeon).", "r²SCAN relaxation, 128 runs (160 atoms): 242 to 1,417 s each on 16 vCPUs (AMD EPYC, Intel Xeon).", "HSE06 single point, 4 runs (160 atoms): 644 to 973 s each on 16 vCPUs (AMD EPYC, Intel Xeon)."]}